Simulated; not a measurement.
{"formula": "Sb2OTe2", "space_group": "C2/m", "property": "dielectric response", "method": {"name": "r²SCAN perturbation theory for the field, and r²SCAN+rVV10 finite displacements for the vibrations, at 0 K", "program": "dft", "known_error": "In our tests against measurements, in r²SCAN, electronic permittivities were typically 5% off (81 crystals)."}, "notes": ["The remaining notes are on the crystal's structure and ground state.", "The ground state's two gaps alone don't show whether spin–orbit coupling has inverted the bands.", "Without spin–orbit coupling, a narrow gap in r²SCAN+rVV10 of a compound of Sb, Te, Hg or Tl can be too wide as well as too narrow."], "caution": "Some of these results are doubtful; see the notes after them.", "structure": {"cell": {"a": 12.039, "b": 4.227, "c": 11.207, "beta": 103.61}, "sites": [["Sb", "4i", 0.1138, 0, 0.3781], ["Sb", "4i", 0.2087, 0, 0.8801], ["O", "4i", 0.2591, 0, 0.0641], ["Te", "4i", 0.351, 0, 0.4078], ["Te", "4i", 0.4268, 0, 0.8213]], "relaxed_in": "r²SCAN+rVV10", "starting_structure": "a guess, made by putting other elements into another crystal's structure, and relaxing or resizing it with learned potentials"}, "values": {"static_permittivity": null, "electronic_permittivity": null, "ionic_permittivity": null, "refractive_index": null, "principal_refractive_indices": null, "birefringence": null, "reflectance_below_the_gap": null, "electronic_polarisability_Å3_per_formula_unit": null, "static_permittivity_tensor": null, "electronic_permittivity_tensor": null, "born_charges_e": null, "infrared_active_frequencies_cm-1": null, "permittivity_that_each_adds": null, "other_optical_frequencies_cm-1": null, "highest_polar_longitudinal_frequency_cm-1": null}, "ground_state": {"method": "r²SCAN+rVV10", "program": "dft", "energy_above_hull_meV_per_atom": 50, "magnetic_order": "none"}, "notes_on_the_results": {"notes": ["The numbers that follow are only as calculated, and are too unsure to count as results. In r²SCAN+rVV10 the least direct gap is only 0.29 eV, under our limit of 0.3 eV, below which the response to a field may not be converged.", "Electronic permittivity ε∞, with the ions held: 17.96 along b, and from 12.32 to 13.97 in the plane of a and c, with a mean of 14.75. Well below the gap and above the vibrations, the mean gives a refractive index of 3.840, and the birefringence is 0.729. Light that passes straight through the layers has indices of 3.602 and 4.238, which differ by 0.636. The least direct gap is only 0.29 eV in r²SCAN+rVV10, whose gaps are usually too narrow, so the electronic permittivity and the figures that grow with it may be too large. In our tests r²SCAN's ε∞ was 7% above measurement in GaAs, but 29% in Cu₂O, whose band edge has d states.", "Born charges in e, as means over directions: Sb1 +4.10 (principal values +2.00, +3.31 and +6.98), Sb2 +4.75 (principal values +2.61, +5.27 and +6.37), O −3.75 (principal values −5.34, −5.24 and −0.66), Te1 −2.43 (principal values −3.17, −2.22 and −1.90), Te2 −2.68 (principal values −3.85, −2.64 and −1.54).", "The static permittivity is too unsure to count as a result. A polar vibration, at 6 cm⁻¹, is too near zero to tell whether the crystal would distort, since for such a vibration a real frequency under 20 cm⁻¹ can't be told from an imaginary one. As calculated, the static permittivity would be 7382 along b, and from 15.3 to 23.3 in the plane of a and c, with a mean of 2474. The polar vibrations' mean frequency, weighted by what each adds and taken over inverse squares, is only roughly 6 cm⁻¹.", "Optical vibrations at Γ, without the longitudinal shift, run from 6 to 570 cm⁻¹, and number 27. The lowest optical vibration's kinetic energy is 75% Sb and 21% Te, and the highest one's 97% O. With the field that a long polar wave brings, the highest frequency in any direction is 607 cm⁻¹, and that vibration's kinetic energy is 89% O and 11% Sb.", "Spin–orbit coupling may invert the bands, and these values, which leave it out, could then be far off."]}, "run_times": {"this_property": ["r²SCAN+rVV10 finite-difference Γ-point phonons with their ground state, 2 runs (10 atoms): 2.4 min (150 k-points) and 13 min (588 k-points) on 16 vCPUs (Intel Xeon).", "r²SCAN DFPT permittivity and Born charges with their ground state (10 atoms, 150 k-points, further k-points of its own for the field's response): 5.6 min on 16 vCPUs (Intel Xeon).", "Together these used 5.7 vCPU-hours."]}}